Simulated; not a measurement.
{"formula": "Sc4PtCu2Ga", "space_group": "R-3m", "property": "relaxed structure and formation energy", "method": {"name": "r²SCAN", "program": "dft", "known_error": "On alloys and other crystals with few anions or none in our tests, it missed measured formation enthalpies by 0.05 eV per atom and volumes by 1.5% on average. Its competing phases and elements may have used any of our builds. Put on one zero, their energies agreed within 0.13 meV per atom in nine of ten, but about one magnetic run in fifty ended in another state."}, "notes": ["A learned potential took the relaxation's first steps, and DFT finished it. No distortion of lower symmetry was looked for, except any that an order of spins or orbitals brings, so the crystal may be unstable against one.", "The values with spin–orbit coupling rest on a further run, with no atom moved. All the others leave it out.", "The hull is built from a list of measured and predicted phases of these elements, in the same method. Most of those were relaxed by a learned potential and then loosely by DFT, which in a few left the potential's cell as it was.", "In our tests the cohesive energies of 22 transition metals missed by 0.4 eV per atom on average, and a compound carries its elements' errors in proportion.", "The states at the Fermi level are averaged over about 0.1 eV.", "A label such as Sc1 counts that element's sites, in the structure's order.", "The formation energy is relative to hcp Sc (ferromagnetic in r²SCAN, unlike the real metal; the moments lower that metal by about 40 meV per Sc atom), fcc Pt, fcc Cu and α-Ga.", "Our list of phases has no other structure of this formula, so none was compared."], "values": {"formation_energy_eV_per_atom": -0.674, "energy_above_hull_meV_per_atom": 0, "cohesive_energy_eV_per_atom": 4.73, "band_gap_eV": 0.0, "states_at_fermi_level_per_eV_per_atom": 0.69, "unenhanced_sommerfeld_coefficient_mJ_per_K2_per_mol_of_atoms": 1.63, "density_g_per_cm3": 6.75, "volume_Å3_per_atom": 17.58, "magnetic_order": "none", "formation_energy_with_spin_orbit_eV_per_atom": -0.673, "band_gap_with_spin_orbit_eV": 0.0, "states_at_fermi_level_with_spin_orbit_per_eV_per_atom": 0.68, "dimensions_of_bonding": 3, "is_polar": false, "nearest_neighbours_Å": {"Sc–Pt": 2.78, "Sc–Cu": 2.79, "Sc–Ga": 2.86}, "neighbours": {"Sc1": "1 Pt at 2.78 Å, 4 Cu (3 at 2.79 and 1 at 2.80 Å), 3 Ga at 2.86 Å and 6 Sc (3 at 3.27 and 3 at 3.34 Å)", "Sc2": "3 Pt at 2.82 Å, 1 Ga at 2.89 Å, 4 Cu at 2.89 Å and 6 Sc (3 at 3.22 and 3 at 3.27 Å)", "Pt": "8 Sc (2 at 2.78 and 6 at 2.82 Å) [cube]", "Cu": "8 Sc (3 at 2.79, 1 at 2.80 and 4 at 2.89 Å) and 3 Ga at 3.22 Å", "Ga": "8 Sc (6 at 2.86 and 2 at 2.89 Å) and 6 Cu at 3.22 Å"}, "shortest_distances_of_other_pairs_Å": {"Pt–Cu": 3.33}, "lowest_mixture_of_other_formulas": [{"formula": "Sc4PtCu3", "space_group": "R-3m", "share_of_atoms": 0.429, "formation_energy_eV_per_atom": -0.56, "structure_is_by_analogy": true}, {"formula": "ScCuGa", "space_group": "Imm2", "share_of_atoms": 0.268, "formation_energy_eV_per_atom": -0.561, "structure_is_from": "Alexandria"}, {"formula": "Sc2Pt", "space_group": "Pnma", "share_of_atoms": 0.214, "formation_energy_eV_per_atom": -1.047, "structure_is_from": "the Materials Project"}, {"formula": "Sc3Ga2", "space_group": "I4/mcm", "share_of_atoms": 0.089, "formation_energy_eV_per_atom": -0.643, "structure_is_from": "the Materials Project"}], "energy_above_that_mixture_meV_per_atom": -2}, "structure": {"cell": {"a": 4.631, "c": 22.72}, "sites": [["Sc", "6c", 0, 0, 0.1225], ["Sc", "6c", 0, 0, 0.373], ["Pt", "3a", 0, 0, 0], ["Cu", "6c", 0, 0, 0.2457], ["Ga", "3b", 0, 0, 0.5]], "relaxed_in": "r²SCAN", "before_relaxation": {"source": "a calculated one from the Alexandria database", "space_group": "R-3m", "cell": {"a": 4.658, "c": 22.89}, "sites": [["Sc", "6c", 0, 0, 0.1225], ["Sc", "6c", 0, 0, 0.373], ["Pt", "3a", 0, 0, 0], ["Cu", "6c", 0, 0, 0.2451], ["Ga", "3b", 0, 0, 0.5]]}}, "notes_on_the_results": {"notes": ["The relaxed crystal is itself among the listed phases, one from Alexandria.", "No lower state came from starting with parallel or opposed spins."]}, "run_times": {"relaxation_and_ground_state": ["The learned potential PET-MAD, first guess at the structure, which DFT may not use (8 atoms): 11 s on 4 vCPUs (Intel Xeon).", "r²SCAN single point, 11 runs: from 7 s (8 atoms, 256 k-points, light settings) to 27 s (16 atoms, 128 k-points, spin-polarised, light settings) on 4 vCPUs, summing to 2.9 min.", "r²SCAN relaxation (8 atoms, 256 k-points, 5 steps): 15 s on 4 vCPUs (Intel Xeon).", "r²SCAN single point with band energies (8 atoms, 392 k-points, bands at 154 k-points): 21 s on 4 vCPUs (Intel Xeon).", "r²SCAN single point with density of states (8 atoms, 196 k-points, 1,568-point k-mesh for the density of states): 14 s on 4 vCPUs (Intel Xeon).", "r²SCAN+SOC single point with density of states (8 atoms, 196 k-points, 1,568-point k-mesh for the density of states): 17 s on 16 vCPUs (Intel Xeon).", "Together these used 20 vCPU-minutes."]}}